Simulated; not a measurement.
{"formula": "KRu2O6", "space_group": "P-31m", "property": "Bader charges", "method": {"name": "r²SCAN, with Bader's analysis of the density", "program": "our DFT code", "known_error": "In our tests on over 100 crystals, our DFT code's and VASP's mean charges of an element differed by 0.01 e in the median, and by about 0.3 e at most, in perchlorates, where our DFT code's match a calculation with all the electrons."}, "notes": ["A Bader charge is not an oxidation state: in a salt it's usually smaller, and in an alloy it also counts how the atoms share the space.", "Our own script averages the atoms' charges, and gives any maximum of the density on a bond between two like atoms of a non-metal or metalloid to those atoms.", "Electrons between the atoms, as in an electride, count as an atom's unless the density has a maximum there.", "The remaining notes are on the crystal's structure and ground state.", "Without a U, r²SCAN can turn an insulating oxide or halide with moments into a metal.", "r²SCAN can give a metal moments that are too large, or that the real one lacks, and can choose the wrong order."], "caution": "The crystal's structure or ground state is in some doubt; see the notes after the results.", "values": {"mean_charges_e": {"K": 0.9, "Ru": 2.17, "O": -0.87}, "mean_basin_volumes_Å3": {"K": 20.7, "Ru": 9.8, "O": 15.3}}, "structure": {"cell": {"a": 5.197, "c": 5.807}, "sites": [["K", "1a", 0, 0, 0], ["Ru", "2d", "1/3", "2/3", 0.5], ["O", "6k", 0.3907, 0, 0.3195]], "relaxed_in": "r²SCAN", "starting_structure": "a calculated one from the Alexandria database"}, "ground_state": {"method": "r²SCAN", "program": "our DFT code", "energy_above_hull_meV_per_atom": 36, "magnetic_order": "antiferromagnetic"}, "notes_on_the_results": {"notes": ["The basins leave out 3% of the cell, where the density is under 0.001 electrons per bohr³.", "The remaining notes are on the crystal's structure and ground state.", "Another structure of this formula, one built by analogy with a form of KOs₂O₆, in space group P-1, lies 9 meV per atom below the crystal.", "In its magnetic order, a distortion strains the crystal by up to 0.9% and shifts atoms by up to 0.06 Å, which is averaged out in the structure that is given.", "The ground state leaves out spin–orbit coupling, which is strong on Ru, and can change or remove the moments, and with them the order and any gap."]}, "run_times": {"this_property": ["Our DFT code, r²SCAN single point with Bader charges (18 atoms, 360 k-points, spin-polarised): 64 s on 16 vCPUs (Intel Xeon)."]}}